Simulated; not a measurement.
{"formula": "YCoBr", "space_group": "P-3m1", "property": "magnetic ground state among collinear orders", "method": {"name": "r²SCAN+rVV10", "program": "dft", "known_error": "On oxides and halides that come out as metals without a U in our tests, it told rightly whether a magnet has a net moment or is an antiferromagnet in 25 of 44, and gave moments to 32 of 38 that have no magnetic order. Its competing phases and elements may have used any of our builds. Put on one zero, their energies agreed within 0.13 meV per atom in nine of ten, but about one magnetic run in fifty ended in another state."}, "notes": ["The moments are spins alone, and a site's is that within a sphere whose radius is about 0.4 of its atom's shortest bond.", "The polarisation is averaged over about 0.1 eV.", "Moments that are too large can reverse the polarisation's sign, as they do in iron.", "In our tests, without rVV10, r²SCAN made most magnetic metals' net moments too large, a few by over half. A weak moment can be several times too large, and even a large one may not be real.", "Without a U, r²SCAN+rVV10 can turn an insulating oxide or halide with moments into a metal."], "caution": "Some of these results are doubtful; see the notes after them.", "structure": {"cell": {"a": 3.894, "c": 10.801}, "sites": [["Y", "2c", 0, 0, 0.1782], ["Co", "2d", "1/3", "2/3", 0.0111], ["Br", "2d", "1/3", "2/3", 0.6463]], "relaxed_in": "r²SCAN+rVV10", "starting_structure": "a calculated one from the Alexandria database"}, "values": {"magnetic_order": "ferromagnetic", "kind_of_order_is_decided_in_this_method": false, "net_moment_μB_per_formula_unit": 1.09, "magnetisation_T": 0.18, "site_moments_μB": {"Y": -0.14, "Co": 1.6}, "spin_polarisation_at_fermi_level_percent": 31, "list_of_orders": [{"order": "parallel spins", "energy_meV_per_magnetic_atom": 0}, {"order": "spins opposed in none of the Co–Co pairs at 2.25 Å, none at 4.49 Å and all at 10.85 Å", "energy_meV_per_magnetic_atom": 0.2}, {"order": "spins opposed in 1/3 of the Co–Co pairs at 2.25 Å, all at 4.49 Å and all at 10.85 Å", "energy_meV_per_magnetic_atom": 78}, {"order": "spins opposed in 1/3 of the Co–Co pairs at 2.25 Å, all at 4.49 Å and none at 10.85 Å", "energy_meV_per_magnetic_atom": 78}]}, "ground_state": {"method": "r²SCAN+rVV10", "program": "dft", "energy_above_hull_meV_per_atom": 0}, "notes_on_the_results": {"notes": ["By their coarse meshes of k-points, the list's energies can be several meV off.", "The magnetic order is undecided, since the lowest states are too close to rank with confidence. One of them has opposed spins and no net moment, and the values are for another.", "This is the lowest state found from 15 collinear starts. The list's distances and energies, per Co, are from rougher runs with fewer k-points, on the structure relaxed from parallel spins. With the two compared states relaxed and with the full k-points, the best other state lies 0.1 meV per Co higher. The list leaves out further states, from +95 up."]}}